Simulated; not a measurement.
{"formula": "Y5AgAu4", "space_group": "P4/mmm", "property": "Mössbauer parameters", "of": {"nucleus": "197Au"}, "method": {"name": "r²SCAN", "program": "dft", "known_error": "Those of linear gold(I) were 11 to 38% too small, and those of square-planar gold(III) up to 1.9 mm/s off, most of all where the measured one is near zero."}, "notes": ["Spin–orbit coupling is left out, which can move the gradients at and beside Au. In our tests it moved some heavy elements' by next to nothing, and Bi's in Bi₂Se₃ by over half.", "The line was fitted to shifts from −1.47 to +2.45 mm/s, so one outside that range may be further off."], "caution": "Some of these results are doubtful; see the notes after them.", "structure": {"cell": {"a": 3.597, "c": 17.937}, "sites": [["Y", "1a", 0, 0, 0], ["Y", "2g", 0, 0, 0.1986], ["Y", "2g", 0, 0, 0.3968], ["Ag", "1d", 0.5, 0.5, 0.5], ["Au", "2h", 0.5, 0.5, 0.0999], ["Au", "2h", 0.5, 0.5, 0.3005]], "relaxed_in": "r²SCAN", "starting_structure": "a calculated one from the Alexandria database"}, "values": {"sites": {"Au1": {"isomer_shift_mm_per_s": null, "quadrupole_splitting_mm_per_s": 0.07}, "Au2": {"isomer_shift_mm_per_s": null, "quadrupole_splitting_mm_per_s": -0.24, "Vzz_1e21_V_per_m2": -2.24, "asymmetry": 0, "Vzz_axis": "along c"}}}, "ground_state": {"method": "r²SCAN", "program": "dft", "energy_above_hull_meV_per_atom": 29, "magnetic_order": "none"}, "notes_on_the_results": {"notes": ["The parameters are for atoms at rest. Velocities are for the γ ray of 77.3 keV. The splitting has the sign of eQVzz, for the ground level's tabulated quadrupole moment Q of +547 mb (Stone, IAEA, INDC(NDS)-0833, 2021). A site's number counts its element's sites in the structure's order.", "At Au1 the isomer shift comes out as +5.98 mm/s.", "At Au1, a coarser mesh of k-points changes the quadrupole splitting by 0.05 mm/s.", "So its gradient, in 10²¹ V/m², isn't given as a value: Vzz = +0.64 along c and η = 0.", "At Au2 the isomer shift comes out as +6.05 mm/s.", "At Au2, a coarser mesh of k-points changes the quadrupole splitting by 0.04 mm/s.", "By Löwdin's projections in the DFT code, Au1's d orbitals hold 9.60 electrons, and dxy + dx²−y² − (dxz + dyz)/2 − dz² is 0.00, with z along the axis of Vzz; Au2's d orbitals hold 9.60 electrons, and dxy + dx²−y² − (dxz + dyz)/2 − dz² is 0.00, with z along the axis of Vzz. These counts move charge from anions to cations, so they compare only between sites with like neighbours, and to about 0.03 electron. A positive imbalance makes Vzz more positive, but uneven p orbitals, which aren't counted, often outweigh it.", "The isomer shift is against a source in Pt, from the density at the nucleus by a straight line that is fitted to the measured shifts of 12 sites. It misses those by nearly a fifth of their range, so the shift isn't given as a value."]}, "run_times": {"this_property": ["r²SCAN single point with electric field gradients (10 atoms, 1,734 k-points): 64 s on 4 vCPUs (Intel Xeon).", "r²SCAN single point with electric field gradients on a coarser k-mesh as a check (10 atoms, 800 k-points): 87 s on 4 vCPUs (Intel Xeon).", "r²SCAN single point (10 atoms, 392 k-points): 36 s on 4 vCPUs (AMD EPYC).", "Together these used 12 vCPU-minutes."]}}